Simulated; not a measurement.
{"step": "CN* → C* + N*", "face": "NiAl(110)", "about": "Part of a network of reactions for the thermal atomic layer deposition of NiAl on itself. The slab was cut from the crystal at rev-vdW-DF2's lattice (a = 2.881 Å), and is 6.2 Å thick, with its lowest 50% of atoms held and Al and Ni outermost. In rev-vdW-DF2 it had the lowest surface energy of 8 endings of 5 low-index faces that aren't polar, each in its smallest cell, at chemical potentials midway between those of the film's equilibria with its two neighbouring solids. In rev-vdW-DF2's tests of this slab with Cl, CO and an adatom, a finer k-mesh than the energies' moved an energy of adsorption by up to 0.02 eV (1.2%), a wider cell (where the site was the same) by 0.01 eV (1.1%), and more held layers by 0.04 eV (2.9%), where the percentages are of those energies' mean size.", "method": "Plane-wave PAW DFT in our DFT code. rev-vdW-DF2 made the structures and vibrations, from starts that learned potentials proposed, and r²SCAN+rVV10, optB88-vdW and RPBE are single points on those structures. optB88-vdW is close kin to rev-vdW-DF2, so their agreement shows little, and RPBE has no dispersion, so it binds large fragments too weakly. A star marks what is adsorbed. Each fragment is alone in its cell on a clean face, where a film that grows is crowded and rough. Energies are electronic, with no zero-point energy unless they say so. The slab is Al32Ni32, with its lowest 32 atoms held, in a cell of 0.94 nm² by 20 Å, with a dipole correction. Its k-mesh is 2×2 shifted for structures and 3×3 for energies, which are extrapolated from a Gaussian smearing of 0.2 eV. Each energy had a search for lower electronic states. rev-vdW-DF2's also tested for a magnet, and the other methods have spin only where it found one. Wavenumbers are with the slab held still, so by the reduced mass the stretch of a bond to one of its atoms is too low, by up to about half where that atom is much the lighter. Reactants and products are each at their lowest found, and apart, from runs that aren't among those timed here. Atoms count as bonded within 1.22 times the sum of their covalent radii plus 0.1 Å, and hollows of different stacking aren't told apart.", "search": "The learned potential PET-MAD began 18 scans and 40 guesses with the bonds half made, and refined the lowest, which it also tried at 24 other places. Another learned potential climbed from 32 copies of the lowest tops. DFT tried 1 of the lowest paths, and a lower one may exist. Moves between sites and conformers are taken to be faster than the step. One calculator jumped between all these structures, which is the likely cause of any warning on its trajectory's energy.", "known_errors": ["Against 15 barriers of small molecules on Ru, Rh, Ir and NiAl, derived from measurements (three are those of functionals that match molecular beams, one of them RPBE), the mean absolute error was 0.41 eV (46% of the mean size) in rev-vdW-DF2, 0.50 (55%) in r²SCAN+rVV10, 0.35 (39%) in optB88-vdW and 0.16 (18%) in RPBE. On average rev-vdW-DF2 put the 7 from the gas 0.56 eV (77%) too low, the 5 splittings on the surface 0.29 eV (31%) too low and the 3 recombinations 0.28 eV (22%) too high. In rev-vdW-DF2, 29 differences between them of over 0.2 eV (0.87 on average) were 58% off, and 86% had the right sign. So rev-vdW-DF2 missed our pass mark (0.2 eV and 25%, with differences under 50% off and 85% right in sign). RPBE met it. Trends between faces are barely tested. No measured case had a halogen, a precursor or a large ligand, or was on Mo or a silicide.", "A random 162 steps were searched again on PET-MAD alone, about three times as hard and from another seed. In rev-vdW-DF2 its top was over 0.1 eV lower (about 14% of a typical barrier) in 24, and that much higher in 11. Only 10 of the lower ones were converged saddles that lead to the products, and those were at most 0.5 eV lower.", "As a test of the program alone, VASP made r²SCAN+rVV10 single points on the same structures for 1099 steps of smaller fragments without spin. Its barriers differed from our DFT code's by a mean 0.004 eV (0.6% of their mean size), and by at most 0.03."], "outcome": "The top is a saddle that was converged on DFT's forces, with a negative curvature along its mode. DFT relaxations from its two sides gave the structures before and after it. Those could stop at 0.05 eV/Å, so either may be a shelf and no true minimum.", "top_above_the_reactants_eV": {"rev-vdW-DF2": 1.89, "r²SCAN+rVV10": 2.04, "optB88-vdW": 1.87, "RPBE": 1.99, "range": "0.17 eV, 9% of their mean size (0.17 eV without RPBE)"}, "reaction_energy_eV": {"rev-vdW-DF2": 0.17, "r²SCAN+rVV10": 0.13, "optB88-vdW": 0.14, "RPBE": 0.37, "range": "0.24 eV, 119% of their mean size (0.04 eV without RPBE)", "signs": "agree"}, "rates": {"about": "By transition-state theory, at kT/h over the highest in free energy of the top and the two sides, with no tunnelling, diffusion or count of equivalent paths. Where two fragments meet, a constant is per site, and is to be multiplied by both coverages. The adsorbate's atoms vibrate harmonically on a rigid slab, with imaginary modes and those under 50 cm⁻¹ raised to that, which understates the entropy of what is loosely bound.", "°C": [200, 300, 400], "forward": {"rev-vdW-DF2_zero_point_change_to_the_top_eV": -0.05, "rev-vdW-DF2_prefactor_over_the_top_at_300_°C_per_s": "3.0e+12", "log10_rate_constant_per_s": {"rev-vdW-DF2": [-7.2, -3.8, -1.3], "r²SCAN+rVV10": [-8.8, -5.1, -2.5], "optB88-vdW": [-7.0, -3.6, -1.2], "RPBE": [-8.3, -4.6, -2.1], "range": [1.8, 1.5, 1.3], "range_without_RPBE": [1.8, 1.5, 1.3]}}, "backward": {"rev-vdW-DF2_zero_point_change_to_the_top_eV": -0.04, "rev-vdW-DF2_prefactor_over_the_top_at_300_°C_per_s": "7.8e+12", "log10_rate_constant_per_s": {"rev-vdW-DF2": [-5.2, -2.0, 0.3], "r²SCAN+rVV10": [-7.2, -3.6, -1.1], "optB88-vdW": [-5.2, -2.0, 0.2], "RPBE": [-4.1, -1.1, 1.0], "range": [3.1, 2.5, 2.1], "range_without_RPBE": [2.0, 1.6, 1.4]}}}, "in_rev-vdW-DF2": {"apart": {"CN*": "C to 1 Al and 2 Ni; N to 1 Al and 2 Ni", "C*": "C to 3 Al and 2 Ni", "N*": "N to 3 Al and 2 Ni"}, "along_the_path": {"before": {"eV_against_the_top_on_the_structures_mesh": -1.86, "parting_C1–N2_Å": 1.26, "bonded": "C to 2 Al and 2 Ni; N to 1 Al and 1 Ni"}, "top": {"eV_against_the_top_on_the_structures_mesh": 0.0, "parting_C1–N2_Å": 2.01, "bonded": "C to 3 Al and 2 Ni; N to 2 Al and 1 Ni"}, "after": {"eV_against_the_top_on_the_structures_mesh": -0.99, "parting_C1–N2_Å": 3.18, "bonded": "C to 3 Al and 2 Ni; N to 2 Al and 1 Ni"}}, "at_the_top": {"bonds_to_the_slab_Å": {"C1–Ni(s)": [1.81, 1.82], "C1–Al(s)": [2.06, 2.2, 2.4], "N2–Al(s)": [1.87, 1.92], "N2–Ni(s)": [1.94]}, "bader_charge_e": -2.87, "bader_charges_e": {"C1": -1.33, "N2": -1.53}, "work_function_eV": {"clean": 4.89, "with_it": 5.04}, "d_band_centre_of_the_bonded_atoms_when_clean_eV": -1.53, "largest_move_of_a_slab_atom_Å": 0.44, "wavenumbers_cm-1": "286i 315 395 453 500 720", "structure_Å": "C1 0.00 0.00 0.40; N2 -1.88 -0.28 1.07; Al(s) -0.07 0.08 -2.00; Al(s) -1.72 1.35 0.15; Al(s) 1.69 -1.12 0.07; Ni(s) 0.91 1.49 -0.07; Ni(s) -0.90 -1.51 -0.08; Al(s) -3.36 -1.08 0.14"}}, "run_times": ["a search for a fragment's poses with the learned potential PET-MAD (66 atoms): 127 s on 16 vCPUs (AMD EPYC).", "a search for a step's saddles with the learned potential PET-MAD (66 atoms): 238 s on 16 vCPUs (AMD EPYC).", "rev-vdW-DF2 search for a saddle and its ends in our DFT code, with the learned potential PET-MAD choosing the steps (66 atoms): 328 s on 16 vCPUs (AMD EPYC).", "rev-vdW-DF2 relaxation of a slab in our DFT code (64 atoms): 23 s on 16 vCPUs (AMD EPYC).", "rev-vdW-DF2 single point on a slab in our DFT code, with a search for lower electronic states, 3 runs (64 to 66 atoms): 11 to 183 s each on 16 vCPUs (AMD EPYC).", "r²SCAN+rVV10 single point on a slab in our DFT code, with a search for lower electronic states, 2 runs (64 to 66 atoms): 55 to 90 s each on 16 vCPUs (AMD EPYC).", "optB88-vdW single point on a slab in our DFT code, with a search for lower electronic states, 2 runs (64 to 66 atoms): 19 to 33 s each on 16 vCPUs (AMD EPYC).", "RPBE single point on a slab in our DFT code, with a search for lower electronic states, 2 runs (64 to 66 atoms): 16 to 21 s each on 16 vCPUs (AMD EPYC).", "searches for saddles and their ends with a learned potential, and not DFT (66 atoms): 23 s on one shared H100.", "rev-vdW-DF2 force constants of an adsorbate by finite differences in our DFT code (66 atoms): 112 s on 16 vCPUs (AMD EPYC)."]}